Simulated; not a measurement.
{"formula": "NaCu2AmF8", "space_group": "I422", "property": "orbital make-up of the electronic states", "method": {"name": "r²SCAN+U (U = 3 eV on Cu), with Löwdin's projections of the states", "program": "our DFT code", "known_error": "In our tests on eleven compounds of Cr to Ni, VASP's U, which acts on other orbitals than our DFT code's, gave the d states 1 to 9 points more of the valence edge, in one made the lowest empty state another band's, and moved the d states' centre up by up to 0.4 eV and the anion's p down by up to 0.6 in the five where those were compared, while another choice of orbitals often changes a share by 10 to 60% of itself."}, "notes": ["Our DFT code projects the states on free atoms' orbitals, made orthogonal by Löwdin's method, and our own script averages over energy, so counts and shares are approximate.", "A shell's centre is the mean energy of the middle 80% of its filled states, over all its element's atoms, and its marks are the means around their 10% and 90% points. Its count includes its share of the bonds, so a formally empty shell has one too.", "What a shell has below the lowest energy that is counted, as in the 2s bands of N, O and F, is left out, so its count can be short.", "Energies are from the valence-band top, and states are counted down to −12 eV. A shell may have gaps between its marks, so its centre is a mean and needn't be a level. Weight in a distant band can pull a mark far out, and the centre too.", "The U lowers the filled states of the shell that it acts on and raises the empty ones, so these figures depend on its size.", "In reality the 5f states of Am are much changed by spin–orbit coupling and by correlation, which are left out, so their figures are only a rough guide.", "The shares of the highest filled and the lowest empty state are means over any states that are degenerate with them. Those within 0.3 eV can differ, since a flatter band nearby can outweigh that state.", "The rest of the states lies in shells that aren't named, such as most elements' outer s, or in no orbital, as between the atoms. Most metals' empty p shells aren't projected on, so their neighbours' counts and shares take in part of that weight.", "The d shell of Am is wide enough to take in part of the neighbours' states, so its weight in the filled states can be too high.", "The remaining notes are on the crystal's structure and ground state.", "Nearly all the compounds of Am from which the hull is built are copies of like elements' compounds, so a missing competing phase is likelier than usual.", "A partly filled 5f shell has several states in r²SCAN, and a calculation can end in one that is up to 0.1 eV per atom above the lowest, with another gap and another ranking of the magnetic orders. In our tests against measurement, r²SCAN bound trivalent americium too weakly, by about 0.8 eV for each Am atom, and tetravalent by 0.4. So it can make americium divalent where it really isn't.", "The ground state's moments on americium are the spins alone, without the orbital moments that spin–orbit coupling brings. In trivalent americium, the usual kind, the orbital moment cancels the spin, so americium may really have no moment.", "r²SCAN puts the filled 5f levels of americium too high and the empty ones too low, so the real gap may be much wider than r²SCAN's, as it was by 1.5 to 2 eV in our tests of three dioxides.", "The ground state's two gaps alone don't show whether spin–orbit coupling has inverted the bands.", "With spin–orbit coupling a gap in r²SCAN+U is usually too narrow, unless the bands are inverted, so it needn't be nearer the real one than the gap without.", "r²SCAN+U can choose the wrong magnetic order, or give one to a crystal that really has none."], "caution": "The crystal's structure or ground state is in some doubt; see the notes after the results.", "values": {"filled_shells": {"Cu 3d": {"electrons_per_atom": 9.1, "centre_eV": -4.75, "lower_mark_eV": -7.0, "upper_mark_eV": -3.1}, "Am 6d": {"electrons_per_atom": 0.9, "centre_eV": -5.58, "lower_mark_eV": -7.0, "upper_mark_eV": -3.8}, "Am 5f": {"electrons_per_atom": 6.1, "centre_eV": -0.38, "lower_mark_eV": -2.1, "upper_mark_eV": 0.0}, "F 2p": {"electrons_per_atom": 5.6, "centre_eV": -4.84, "lower_mark_eV": -6.6, "upper_mark_eV": -3.4}}, "shares_within_0.3_eV_of_the_valence_band_top_percent": {"Am 5f": 94, "F 2p": 4, "Cu 3d": 1, "the rest": 1}, "shares_within_0.3_eV_of_the_conduction_band_bottom_percent": {"Am 5f": 61, "Cu 3d": 28, "F 2p": 8, "Am 6d": 1, "the rest": 2}, "shares_of_the_highest_filled_state_percent": {"Am 5f": 94, "F 2p": 5, "the rest": 1}, "shares_of_the_lowest_empty_state_percent": {"Am 5f": 55, "Cu 3d": 35, "F 2p": 6, "Am 6d": 1, "the rest": 3}, "other_spins_edge_below_the_valence_band_top_eV": 2.49, "other_spins_edge_above_the_conduction_band_bottom_eV": 2.81, "top_and_bottom_have_opposite_spins": false}, "structure": {"cell": {"a": 5.42, "c": 10.466}, "sites": [["Na", "2a", 0, 0, 0], ["Cu", "4d", 0, 0.5, 0.25], ["Am", "2b", 0, 0, 0.5], ["F", "16k", 0.1766, 0.3171, 0.6245]], "relaxed_in": "r²SCAN+U (U = 3 eV on Cu)", "starting_structure": "a calculated one, made by putting other elements into a structure from the Materials Project or the Crystallography Open Database, with its cell estimated from like compounds, by learned potentials and a fit to DFT's volumes"}, "ground_state": {"method": "r²SCAN+U", "program": "our DFT code", "energy_above_hull_meV_per_atom": 0, "magnetic_order": "ferrimagnetic"}, "notes_on_the_results": {"notes": ["The remaining notes are on the crystal's structure and ground state.", "The electrons with a U may settle in several states, and this is the lowest that a search found in this cell."]}, "run_times": {"this_property": ["Our DFT code, r²SCAN+U single point with density of states (12 atoms, 6×6×6 k-mesh, 12×12×12 k-mesh for the density of states, spin-polarised): 66 s on 16 vCPUs (Intel Xeon)."]}}